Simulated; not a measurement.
{"property": "capture of carriers at a defect's level", "host": "monoclinic HfO₂", "formula": "HfO2", "space_group": "P2_1/c", "defect": "S on a site of O next to Zr on a site of Hf", "symbol": "S_O–Zr_Hf", "level": "(+1/0)", "lies_on": "site 2 of O's 2 kinds (3 Hf at a mean 2.08 Å in the crystal)", "series": ["Capture at the levels of S_O–Zr_Hf in monoclinic HfO₂", "Capture at the (+1/0) level of S_O in monoclinic HfO₂, alone and with a neighbouring defect", "Capture at the (+1/0) level of Zr_Hf in monoclinic HfO₂, alone and with a neighbouring defect"], "method": "Every value is calculated by DFT, and not measured, in our plane-wave PAW DFT code. Each is under its method's name: the screened hybrid HSE06; DD-r²SCAN, which is r²SCAN with a share of 1/ε∞ = 0.22 of unscreened exact exchange; the middle-range hybrid HISS; or plain r²SCAN, whose gap is too narrow. The cell has 144 sites, on r²SCAN's lattice, with one mean-value k-point and smooth cutoffs centred on 510 eV (HSE06 and HISS) and 540 eV (DD-r²SCAN and r²SCAN). Each charge's start came from a search of many sites, shapes and spins in r²SCAN and HSE06, on an earlier build. HSE06 relaxed those starts. To find two states that a downhill path joins, one charge's structure is then given the other charge and relaxed. Each method relaxed both states at those spins, and followed each along the line through the minima, with closed shells kept unpolarised. Lower electronic states were searched for at both minima's structures, and not at the other points. The points take a looser SCF tolerance than the default, which moved a test's energy by under 0.2 meV. Where the carrier leaves its orbital on the defect, the difference of the two curves is extended as a straight line. Levels have Kumagai and Oba's correction (Phys. Rev. B 89, 195205), and count from that method's own band edges. The ions beyond the cell are added, as a second vibration that a point charge displaces, to the relaxation energies, Huang–Rhys factors, light, barriers and cross-sections. Cross-sections follow Alkauskas, Yan and Van de Walle (Phys. Rev. B 90, 075202), on each method's anharmonic curves. All take HSE06's electron–phonon coupling with the bands within 26 meV of the edge, uncorrected for the cell's charge, and a point charge's Sommerfeld factor at HSE06's harmonic mean mass. That analysis is by our own code. There is no spin–orbit coupling, dispersion term, vibrational entropy or narrowing of the gap by vibrations.", "lab_check": {"result": "This kind missed most of the marks that were set before it was compared with measurements. Only its levels passed. The figures are HSE06's, mostly for Si, Ge and GaN, and no gate oxide or silicon nitride was checked.", "levels": "Passed in HSE06 and DD-r²SCAN, and missed in the other two. 55 of 57 were found, and missed by 0.13 eV on average (10% of the gap), and by up to 0.67. DD-r²SCAN's missed by 0.13, HISS's by 0.18 and r²SCAN's by 0.28. Differences within a host missed by 0.14 eV, which is 90% of their mean size, though those over 0.2 eV had the right sign in 93% of pairs. The only three in oxides (Ga₂O₃ and ZnO) were all about 0.4 eV too shallow (34 to 71% of their depth). HSE06's gaps of GaN and AlN are 8% too narrow, and the other hybrids' 5 to 16% too wide. Oxides' gaps may be further off.", "relaxation_energies": "Missed. 20 were too large by 0.17 eV on average (53% of the measured mean), as an offset and not a factor, and the other hybrids' were larger still. In GaN about 0.07 eV of that comes from how the measured ones are defined. Changes within a host were good to 28%, and those over 0.1 eV had the right sign in 96% of pairs. Ten phonon energies were 37% too low, largely as they leave out the ions beyond the cell.", "light": "Missed. All 16 energies were too low, by 0.45 eV on average (17%; DD-r²SCAN's missed by 12% and HISS's by 11%) and by up to 1.3 in ZnO, though changes over 0.2 eV within a host all had the right sign. Ten widths in GaN were within 11% on average, but their order was unreliable.", "cross_sections": "Missed badly. 30 of 44 got a value. The 16 that release under three times their relaxation energy were off by a median factor of 10, and by up to 10⁵. The other 14 were off by a median factor of about 6,000, and by up to 10¹⁰ or more, nearly all too low, as were all 7 at attractive centres.", "barriers": "Missed. The cross-sections' own had a value for only 11, which missed by 0.02 eV on average, or as much as their size. Of the 16 classical barriers on the curves, 8 were under 0.1 eV, and the rest were 0.12 to 2.3 eV. So a high barrier or a small cross-section here doesn't show that the real capture is slow."}, "known_error": "A random sample, of 69 levels of 25 defects, was repeated in HSE06 in a cell about twice as large, at one k-point. In gaps over 2 eV the levels moved by 0.3% of the gap on average, the relaxation energies by 1.5% of their mean and the barriers by 5% of theirs. In narrower gaps those were 1.3%, 7% and 27%, the last mostly in a few cases. Cross-sections typically moved under twofold, but at worst by over 10⁵ (in Ge). By the later, fuller set of those repeats, about one in nine distances between the minima, and one in seven Huang–Rhys factors, moved by 10% or more. Searching 26 crossings in all coordinates changed their barriers by about 20% of their mean, and lowered 5 by over 0.1 eV. In a small cell, VASP's HSE06 repeated 172 sums of the two relaxation energies to 0.3% of their mean in the wider gaps, and to 0.5% in the narrower. In one more it ended in another electronic state, and was 55% higher. A barrier that rests on an extended curve is rough. Searching 61 defects again, with three times the random moves, found a lower state at 7 of their 183 stable charges (4%).", "definitions": "Q is the mass-weighted distance along the straight line from the higher charge's minimum (x = 0) to the lower's (x = 1). A charge's relaxation energy is its energy at the other's structure above its own minimum. Its phonon energy is from the cell's curvature along Q about that minimum, and its Huang–Rhys factor counts the phonons in its relaxation. A barrier on the curves is the least classical energy at which the two states meet, with the carrier at its band's edge. Tunnelling or a crossing off the line can make a real activation energy far lower, and a repulsive centre's field adds to it. Marcus's is (released − λ)²/4λ, for the mean relaxation energy λ, where the two are within twofold. A capture is inverted if it releases more than the final charge's relaxation energy. Light's energies are vertical ones, between the level and that band's edge. They're given where they lie in the gap and both charges keep the carrier on the defect, and don't show that it glows. A width is at half height, for a Gaussian. It takes one vibration along the line for all those in the cell, and so is narrower than they would give wherever soft and stiff ones both take part. A cross-section is for direct capture by many phonons alone, into one final structure, and is the coefficient over √(3kT/m), with the density-of-states mass. It leaves out capture through excited or hydrogen-like states, other vibrations, Auger capture and light, so a real one can be far larger. The carrier is taken to be in its band, though many oxides trap holes by themselves. A host's atom between the sites, with an empty site beside it, has sometimes just swung aside by about 1 Å, with its bonds whole. A small v is a vacancy.", "notes_with_values_in_HSE06_unless_they_name_another_method": ["In this host HSE06 traps a hole with no defect, about 0.11 eV from its band's edge. So a defect binds one only by as much as its level is deeper than that.", "Some of these results are doubtful; see the notes after them."], "band_gap_eV": {"HSE06": 5.72, "DD-r²SCAN": 6.58, "HISS": 6.58, "r²SCAN": 4.59}, "level_above_valence_band_eV": {"HSE06": 1.54, "DD-r²SCAN": 1.95, "HISS": 2.01, "r²SCAN": 0.87}, "distance_between_the_minima_u½Å": {"HSE06": 2.97, "DD-r²SCAN": 3.0, "HISS": 3.0, "r²SCAN": 2.73}, "longest_move_of_an_atom_Å": {"HSE06": 0.34, "DD-r²SCAN": 0.34, "HISS": 0.35, "r²SCAN": 0.31}, "part_of_each_relaxation_energy_from_ions_beyond_the_cell_eV": 0.28, "states": [{"charge": 1, "net_spin_μB": 1, "structure_in_HSE06": "One Zr lies on a 7-fold site of Hf, with 6 O at 2.03 to 2.22 Å and 1 S at 2.89 Å. One S lies between the sites, with 8 O at 2.35 to 3.00 Å, 3 Hf at 2.43 to 2.78 Å and 1 Zr at 2.89 Å. A 3-fold site of O is empty, 2.22 Å from the Zr and 1.01 Å from the S. Those two atoms are 2.89 Å apart. Only an atom's twelve nearest neighbours are counted, and others may be as near as the last.", "relaxation_energy_eV": {"HSE06": 1.05, "DD-r²SCAN": 1.08, "HISS": 1.14, "r²SCAN": 0.87}, "phonon_energy_meV": {"HSE06": 29, "DD-r²SCAN": 30, "HISS": 31, "r²SCAN": 28}, "Huang_Rhys_factor": {"HSE06": 29.0, "DD-r²SCAN": 30.0, "HISS": 31.0, "r²SCAN": 24.0}}, {"charge": 0, "net_spin_μB": 0, "structure_in_HSE06": "One Zr lies on a 7-fold site of Hf, with 6 O at 2.04 to 2.28 Å and 1 S at 2.54 Å. One S lies 0.71 Å from a 3-fold site of O, with 3 Hf at 2.37 to 3.04 Å, 1 Zr at 2.54 Å and 8 O at 2.67 to 3.01 Å. Those two atoms are 2.54 Å apart. Only an atom's twelve nearest neighbours are counted, and others may be as near as the last.", "relaxation_energy_eV": {"HSE06": 1.43, "DD-r²SCAN": 1.49, "HISS": 1.56, "r²SCAN": 1.22}, "phonon_energy_meV": {"HSE06": 34, "DD-r²SCAN": 34, "HISS": 35, "r²SCAN": 33}, "Huang_Rhys_factor": {"HSE06": 37.0, "DD-r²SCAN": 39.0, "HISS": 40.0, "r²SCAN": 31.0}}], "electron_capture": {"reaction": "S_O–Zr_Hf(+1) + e⁻ → S_O–Zr_Hf(0)", "centre": "attractive", "energy_released_eV": {"HSE06": 4.18, "DD-r²SCAN": 4.63, "HISS": 4.57, "r²SCAN": 3.72}, "Marcus's_barrier_eV": {"HSE06": 1.74, "DD-r²SCAN": 2.18, "HISS": 1.91, "r²SCAN": 1.71}, "emitted_light_eV": {"HSE06": 2.74, "DD-r²SCAN": 3.15, "HISS": 3.0, "r²SCAN": 2.5}, "its_width_at_0_K_eV": {"HSE06": 0.61, "DD-r²SCAN": 0.62, "HISS": 0.64, "r²SCAN": 0.57}, "absorbed_light_that_frees_the_carrier_eV": {"HSE06": 5.22, "DD-r²SCAN": 5.71, "HISS": 5.71}, "doubts_on_the_cross_section": "An attractive centre often captures much faster through its hydrogen-like states.", "direct_multiphonon_cross_section_at_300_K_cm²": {"HSE06": 1e-24, "DD-r²SCAN": "under 1e-24", "HISS": "under 1e-24", "r²SCAN": 7.8e-24}, "in_HSE06": {"coupling_eV_per_u½Å": 0.038, "coupling_taken_at": "S_O–Zr_Hf(0)", "Sommerfeld_factor_at_300_K": 10.0, "coefficient_at_300_K_cm³_per_s": 9.4e-18, "cross_section_cm²": {"150 K": "under 1e-24", "450 K": 1e-22}}}, "hole_capture": {"reaction": "S_O–Zr_Hf(0) + h⁺ → S_O–Zr_Hf(+1)", "centre": "neutral", "energy_released_eV": {"HSE06": 1.54, "DD-r²SCAN": 1.95, "HISS": 2.01, "r²SCAN": 0.87}, "barrier_rests_on_an_extended_curve_in": "HSE06", "barrier_on_the_curves_eV": {"HSE06": 0.09, "r²SCAN": 0.0}, "Marcus's_barrier_eV": {"HSE06": 0.02, "DD-r²SCAN": 0.09, "HISS": 0.08, "r²SCAN": 0.01}, "emitted_light_eV": {"HSE06": 0.5, "DD-r²SCAN": 0.87, "HISS": 0.87}, "its_width_at_0_K_eV": {"DD-r²SCAN": 0.45, "HISS": 0.46}, "absorbed_light_that_frees_the_carrier_eV": {"HSE06": 2.98, "DD-r²SCAN": 3.43, "HISS": 3.57, "r²SCAN": 2.09}, "doubts_on_the_cross_section": "With the coupling at S_O–Zr_Hf(0) instead, HSE06 gives 4.6e-18 cm².", "direct_multiphonon_cross_section_at_300_K_cm²": {"HSE06": 1.6e-15, "DD-r²SCAN": 2.2e-17, "HISS": 2.6e-17, "r²SCAN": 1.2e-14}, "its_range_among_the_hybrids_in_decades": 1.9, "in_HSE06": {"coupling_eV_per_u½Å": 0.019, "coupling_taken_at": "S_O–Zr_Hf(+1)", "Sommerfeld_factor_at_300_K": 1.0, "coefficient_at_300_K_cm³_per_s": 1.1e-08, "cross_section_cm²": {"150 K": 1.6e-15, "450 K": 1.9e-15}, "its_activation_energy_near_300_K_eV": 0.01}}, "agreement_between_methods": {"the_level_lies": {"in the gap's lower half": "HSE06, DD-r²SCAN, HISS and r²SCAN"}, "the_lower_barrier_on_the_curves_is": {"the hole's": "HSE06, DD-r²SCAN, HISS and r²SCAN"}, "the_electron's_capture_is": {"inverted": "HSE06, DD-r²SCAN, HISS and r²SCAN"}, "the_hole's_capture_is": {"inverted": "HSE06, DD-r²SCAN and HISS", "not inverted": "r²SCAN"}, "range_of_λ_among_the_hybrids_as_percent_of_its_mean": 9}, "atoms_in_HSE06": {"orbital_that_takes_the_carrier": "By Löwdin's projections at x = 0.5 and one k-point, which can make like atoms differ, it has 50% on S1 (mostly p) and 17% on O7 (mostly p), and 2% on the half of the atoms that is furthest from the defect.", "bonds_and_near_distances_that_change_most_Å_from_+1_to_0": ["S1–O7 2.35 → 2.75", "Zr1–S1 2.891 → 2.544", "Hf3–S1 2.777 → 3.041", "O6–Hf5 2.265 → 2.164", "Hf2–O4 2.245 → 2.336", "Hf4–O4 2.318 → 2.240", "O4–Zr1 2.171 → 2.233"], "columns": "atom | place at x = 0, in Å from the defect's middle | move to x = 1, in Å | moments at x = 0 and 1, in μB | Bader charges likewise", "nearest_atoms": ["Zr1 | -0.42 -0.32 -1.60 | 0.02 0.00 0.03 | 0.04 0.00 | 2.69 2.66", "O2 | 1.35 -1.29 -1.19 | 0.04 -0.03 -0.06 | 0.02 0.00 | -1.36 -1.36", "O4 | -1.87 0.91 -0.55 | -0.10 0.00 -0.02 | 0.01 0.00 | -1.41 -1.40", "O5 | -1.53 0.76 -3.18 | 0.00 0.00 0.00 | 0.00 0.00 | -1.40 -1.40", "O6 | -1.46 -1.82 -0.34 | -0.07 -0.08 -0.05 | 0.04 0.00 | -1.40 -1.40", "Hf1 | 2.33 -0.80 0.66 | -0.03 -0.01 0.00 | 0.02 0.00 | 2.68 2.67", "Hf2 | -1.00 2.12 1.12 | 0.02 -0.01 0.04 | 0.03 0.00 | 2.68 2.67", "O7 | -0.18 1.40 3.06 | -0.08 0.10 0.13 | 0.26 0.00 | -1.23 -1.36", "O8 | 1.08 -2.43 1.25 | 0.01 -0.02 0.01 | 0.03 0.00 | -1.34 -1.35", "O9 | 0.87 2.93 1.30 | -0.01 0.04 0.05 | 0.00 0.00 | -1.37 -1.36", "Hf3 | -1.27 -0.29 3.65 | 0.03 0.06 -0.02 | 0.00 0.00 | 2.76 2.76", "Hf4 | -3.04 -0.69 0.66 | 0.03 0.01 -0.03 | 0.00 0.00 | 2.78 2.78", "Hf5 | -2.63 -2.87 -1.97 | 0.00 -0.01 0.00 | 0.00 0.00 | 2.77 2.77"]}, "curves_in_HSE06": {"columns": "x | Q in u½Å | the cell's energy in eV above its own minimum, of S_O–Zr_Hf(+1) | of S_O–Zr_Hf(0). Brackets mark a point that the curve leaves out, as one charge's electrons are changing their state there or before it, and a dash one that wasn't obtained.", "points": ["-1.50 | -4.46 | 2.596 | (6.952)", "-1.13 | -3.36 | 1.416 | 5.252", "-0.77 | -2.29 | 0.623 | 3.643", "-0.40 | -1.20 | 0.161 | 2.276", "0.00 | 0.00 | 0.000 | 1.147", "0.25 | 0.74 | 0.055 | 0.646", "0.50 | 1.49 | 0.210 | 0.289", "0.75 | 2.23 | 0.451 | 0.073", "1.00 | 2.97 | 0.763 | 0.000", "1.35 | 4.01 | (1.294) | 0.151", "1.69 | 5.02 | (2.027) | 0.623", "2.01 | 5.97 | – | 1.432", "2.32 | 6.90 | – | 2.641"]}, "host_crystal": {"primitive_cell_Å": ["5.1136 0.0000 -0.0068", "0.0000 5.1816 0.0000", "-0.8647 0.0000 5.2237"], "supercell_matrix": [[-1, 2, -1], [1, 2, 1], [2, -1, -1]], "nearest_image_Å": 12.4, "means_over_directions_in_r²SCAN": {"optical_permittivity": 4.55, "static_permittivity": 17.6, "mean_longitudinal_optical_phonon_meV": 83}, "masses_of_one_band_and_valley_in_HSE06": {"electron": {"density_of_states": 1.6, "harmonic_mean": 1.3}, "hole": {"density_of_states": 3.1, "harmonic_mean": 2.7}}}, "notes_on_the_results": {"notes_with_values_in_HSE06_unless_they_name_another_method": ["In S_O–Zr_Hf(+1), S has left its site.", "S_O–Zr_Hf(+1) is never the lowest charge (a negative U), by at least 0.50 eV: +2 and 0 are equal at 2.04 eV from the valence band's edge."]}, "run_times": ["HSE06 relaxation and search for lower electronic states in our DFT code, 3 runs (144 atoms): 30 to 40 s each on one H100.", "HSE06 in our DFT code: both charges' relaxations, the points of both curves, and the searches for lower electronic states (144 atoms): 302 s on one H100.", "HSE06 relaxation of the perfect supercell, and band edges in the primitive cell, in our DFT code (144 atoms): 19 s on one H200.", "HSE06 electron–phonon couplings with the band edges in our DFT code (144 atoms): 159 s on one H100.", "DD-r²SCAN in our DFT code: both charges' relaxations, the points of both curves, and the searches for lower electronic states (144 atoms): 300 s on one H100.", "DD-r²SCAN relaxation of the perfect supercell, and band edges in the primitive cell, in our DFT code (144 atoms): 17 s on one H200.", "HISS in our DFT code: both charges' relaxations, the points of both curves, and the searches for lower electronic states (144 atoms): 363 s on one H100.", "HISS relaxation of the perfect supercell, and band edges in the primitive cell, in our DFT code (144 atoms): 49 s on one H200.", "r²SCAN in our DFT code: both charges' relaxations, the points of both curves, and the searches for lower electronic states (144 atoms): 1,066 s on 32 vCPUs (Intel Xeon 6975P-C).", "r²SCAN relaxation of the perfect supercell, and band edges in the primitive cell, in our DFT code (144 atoms): 20 s on 32 vCPUs (AMD EPYC)."]}